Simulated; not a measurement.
{"formula": "Al8C3N4", "space_group": "R-3m", "property": "lattice thermal conductivity", "of": {"temperature_K": 600}, "method": {"name": "the phonons' Boltzmann equation with three-phonon, four-phonon and isotope scattering but none by electrons, and wave-like tunnelling between branches, on forces from r²SCAN", "program": "The DFT code, phono3py 4.13 and FourPhonon 1.3, with our own scripts for the force constants", "known_error": "In our test on six metals, against the lattice's part in published calculations that have the electrons' scattering, three came within 15% and three were about 2 to 4 times too high, and four carbides and nitrides that we checked for their high values were 4 to 9 times too high."}, "notes": ["The crystal is taken as perfectly ordered, and any mixing of its elements on one kind of site, as in a solid solution, would usually lower the conductivity, and greatly if their masses differ widely.", "The conductivity is a mean over directions, for the perfect lattice as it is at 0 K, whether or not that survives to this temperature.", "The force constants were fitted to the forces in 84 randomly displaced supercells, without the long-range forces of Born charges, which need a gap.", "In r²SCAN the crystal has no gap, or one of under 0.1 eV. Heat that electrons carry, which is most of a good metal's, is left out, and so is their scattering of phonons. In our test, InAs, InSb and black phosphorus, whose calculated gaps are under 0.1 eV, came within 13% of their measured conductivities. Cu, TiC and θ-TaN came within 15% of the lattice's part in published calculations that have that scattering, but W was 4 times as high. Al was about 2 to 3.5 times as high as published even without it. TiN, HfN, TaC and NbC, which were checked for their high values, were 4 to 9 times as high as published lattice parts.", "The strongest bonds set the cubic forces' share, which says little of a loosely held atom.", "The carriers' medians are weighted by the heat that each mode carries, and that of the free path needn't be the product of the other two. These medians follow whichever modes still carry the heat, so more scattering can raise them.", "Branches are counted from the lowest at each wavevector.", "The phonons' mesh has 507 wavevectors, and a listed mode's share of the heat is that of all its equivalent wavevectors together. The modes nearest Γ also stand for the longer waves that the mesh misses, so their shares, and those of the lowest frequencies, depend on the mesh.", "Tunnelling between branches is in the conductivity, and is left out of the shares of the heat and of the medians.", "The grains' walls are taken to scatter every phonon. The values by axis within one grain have the bulk crystal's tunnelling.", "An element's sites are numbered in the order in which the structure lists them.", "The heat capacity and the diffusivity too are the vibrations' alone.", "The supercells' electrons are smeared by 0.2 eV, which weakens any anomaly that comes from the Fermi surface.", "Wavevectors q are in the reciprocal axes of the conventional cell."], "structure": {"cell": {"a": 3.213, "c": 55.348}, "sites": [["Al", "6c", 0, 0, 0.0627], ["Al", "6c", 0, 0, 0.1501], ["Al", "6c", 0, 0, 0.2252], ["Al", "6c", 0, 0, 0.3158], ["C", "3a", 0, 0, 0], ["C", "6c", 0, 0, 0.1901], ["N", "6c", 0, 0, 0.0958], ["N", "6c", 0, 0, 0.2826]], "relaxed_in": "r²SCAN", "starting_structure": "a measured one from the Crystallography Open Database"}, "values": {"conductivity_W_per_m_K": 22, "conductivity_by_axis_W_per_m_K": {"a": 25, "b": 25, "c": 15}, "isotopically_pure_conductivity_W_per_m_K": 22, "conductivity_in_100_nm_grains_W_per_m_K": 15, "conductivity_by_axis_within_one_100_nm_grain_W_per_m_K": {"a": 18, "b": 18, "c": 9.1}, "frequency_below_which_heat_is_carried_in_100_nm_grains_cm-1": {"50%": 219, "90%": 397}, "percent_of_heat_by_the_lowest_three_branches_in_100_nm_grains": 30, "lattice_thermal_diffusivity_mm2_per_s": 6.6, "isochoric_heat_capacity_MJ_per_m3_K": 3.31, "heat_carriers": {"median_free_path_nm": 23, "median_speed_km_per_s": 5.2, "median_lifetime_ps": 4.0, "percent_of_heat_capacity_that_carries_half_the_heat": 2.5}, "frequency_below_which_heat_is_carried_cm-1": {"50%": 174, "90%": 373}, "percent_of_heat_by_frequency_cm-1": {"0 to 50": 4, "50 to 100": 23, "100 to 150": 17, "150 to 200": 14, "200 to 250": 13, "250 to 300": 9, "300 to 350": 7, "350 to 400": 6, "400 to 450": 3, "over 450": 4}, "percent_of_heat_by_branch": {"1": 15, "2": 17, "3": 10, "4": 5, "5": 8, "6": 5, "7 to 45": 40}, "modes_that_carry_the_most_heat": [{"branch": 2, "at": "q = (1/13, 0, 0)", "equivalent_wavevectors": 6, "frequency_cm-1": 55, "speed_km_per_s": 6.0, "lifetime_ps": 37, "percent_of_heat": 3.9}, {"branch": 3, "at": "q = (1/13, 0, 0)", "equivalent_wavevectors": 6, "frequency_cm-1": 95, "speed_km_per_s": 9.9, "lifetime_ps": 12, "percent_of_heat": 3.5}, {"branch": 5, "at": "q = (0, 1/13, 1)", "equivalent_wavevectors": 6, "frequency_cm-1": 112, "speed_km_per_s": 9.9, "lifetime_ps": 14, "percent_of_heat": 3.1}, {"branch": 1, "at": "q = (1/13, 0, 1)", "equivalent_wavevectors": 6, "frequency_cm-1": 65, "speed_km_per_s": 5.3, "lifetime_ps": 35, "percent_of_heat": 2.3}, {"branch": 1, "at": "q = (0, 0, 1)", "equivalent_wavevectors": 2, "frequency_cm-1": 35, "speed_km_per_s": 5.8, "lifetime_ps": 100, "percent_of_heat": 2.2}, {"branch": 2, "at": "q = (0, 0, 1)", "equivalent_wavevectors": 2, "frequency_cm-1": 35, "speed_km_per_s": 5.8, "lifetime_ps": 100, "percent_of_heat": 2.2}, {"branch": 1, "at": "q = (1/13, 0, 0)", "equivalent_wavevectors": 6, "frequency_cm-1": 53, "speed_km_per_s": 5.5, "lifetime_ps": 25, "percent_of_heat": 2.2}, {"branch": 5, "at": "q = (1/13, 0, 1)", "equivalent_wavevectors": 6, "frequency_cm-1": 108, "speed_km_per_s": 9.4, "lifetime_ps": 8.4, "percent_of_heat": 1.8}], "heat_capacity_weighted_anharmonic_linewidth_percent_of_frequency": 1.3, "cubic_forces_at_classical_thermal_displacements_percent_of_harmonic": 19, "four_phonon_percent_of_heat_carrying_phonons_scattering": 8, "tunnelling_percent_of_conductivity": 3}, "ground_state": {"method": "r²SCAN", "program": "dft", "energy_above_hull_meV_per_atom": 116, "magnetic_order": "none"}, "notes_on_the_results": {"notes": ["The conductivity would be 11% higher without four-phonon scattering, and 4% lower in the relaxation-time approximation.", "Our own correction for the longest sound waves, which phono3py's mesh samples poorly, gives 10% of the conductivity.", "Tunnelling isn't calculated again for the mean values without four-phonon scattering, with one isotope of each element and in grains, but is held at 0.70 W/(m K).", "By the fitted force constants, the lowest optical mode at Γ is 96 cm⁻¹, moving the atoms mostly perpendicular to c, with 74% of its kinetic energy on Al (34% on Al4 and 30% on Al2) and 20% on C (13% on C2); and the lowest mode of the waves that double the cell, at q = (0, 0, 3/2), is 51 cm⁻¹, moving the atoms mostly perpendicular to c, with 69% of its kinetic energy on Al (35% on Al2 and 25% on Al3), 16% on N (11% on N1) and 15% on C (15% on C2).", "A separate calculation of its harmonic spectrum, by frozen waves, found no imaginary mode at its own wavevectors."]}, "run_times": {"this_property": ["Drawing of randomly displaced supercells: 2 s on 4 vCPUs (AMD EPYC).", "r²SCAN single point, 88 runs: from 11 s (45 atoms, 48 k-points) to 35 s (75 atoms, 56 k-points) on 16 vCPUs (AMD EPYC), summing to 29 min.", "phono3py and FourPhonon, phonon Boltzmann transport with three-phonon scattering and randomly sampled four-phonon processes, after a fit of force constants to given forces (15 atoms, 507 three-phonon q-points): 4.1 min on 16 vCPUs (AMD EPYC).", "Together these used 8.9 vCPU-hours."]}}